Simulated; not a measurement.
{"formula": "Mg2In9Bi", "space_group": "P4/mmm", "property": "Bader charges", "method": {"name": "r²SCAN, with Bader's analysis of the density", "program": "our DFT code", "known_error": "In our tests on over 100 crystals, our DFT code's and VASP's mean charges of an element differed by 0.01 e in the median, and by about 0.3 e at most, in perchlorates, where our DFT code's match a calculation with all the electrons."}, "notes": ["Sites are numbered by element in the order of the structure's list, and are given only where an element's atoms differ by 0.05 e or more.", "A Bader charge is not an oxidation state: in a salt it's usually smaller, and in an alloy it also counts how the atoms share the space.", "Our own script averages the atoms' charges, and gives any maximum of the density on a bond between two like atoms of a non-metal or metalloid to those atoms.", "Electrons between the atoms, as in an electride, count as an atom's unless the density has a maximum there.", "The values leave out spin–orbit coupling."], "values": {"mean_charges_e": {"Mg": 1.42, "In": -0.29, "Bi": -0.21}, "charges_of_unlike_sites_e": {"In1": 0.14, "In2": -0.45, "In3": -0.58, "In4": -0.18}, "mean_basin_volumes_Å3": {"Mg": 8.7, "In": 28.7, "Bi": 31.9}}, "structure": {"cell": {"a": 4.537, "c": 14.927}, "sites": [["Mg", "2g", 0, 0, 0.3421], ["In", "1c", 0.5, 0.5, 0], ["In", "2e", 0, 0.5, 0.5], ["In", "2h", 0.5, 0.5, 0.3426], ["In", "4i", 0, 0.5, 0.182], ["Bi", "1a", 0, 0, 0]], "relaxed_in": "r²SCAN", "starting_structure": "a calculated one from the Alexandria database"}, "ground_state": {"method": "r²SCAN", "program": "our DFT code", "energy_above_hull_meV_per_atom": 78, "magnetic_order": "none"}, "run_times": {"this_property": ["Our DFT code, r²SCAN single point with Bader charges (12 atoms, 288 k-points): 28 s on 4 vCPUs (AMD EPYC)."]}}